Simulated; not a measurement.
{"formula": "Eu2ZnSi2O7", "space_group": "P-42_1m", "property": "magnetic ground state among collinear orders", "method": {"name": "r²SCAN", "program": "dft", "known_error": "On compounds whose moments are Eu's in our tests, it told rightly whether a magnet has a net moment or is an antiferromagnet in 40 of 65, gave a net moment to 25 of the 51 antiferromagnets, and gave moments to all 6 that have no magnetic order. Its competing phases and elements may have used any of our builds. Put on one zero, their energies agreed within 0.13 meV per atom in nine of ten, but about one magnetic run in fifty ended in another state."}, "notes": ["The moments are spins alone, and a site's is that within a sphere whose radius is about 0.4 of its atom's shortest bond.", "The polarisation is averaged over about 0.1 eV.", "r²SCAN can make the volume of a compound of divalent Eu 5% too small.", "r²SCAN can choose the wrong magnetic order in a metal."], "caution": "Some of these results are doubtful; see the notes after them.", "structure": {"cell": {"a": 7.986, "c": 5.159}, "sites": [["Eu", "4e", 0.1645, 0.6645, 0.4922], ["Zn", "2a", 0, 0, 0], ["Si", "4e", 0.3607, 0.8607, 0.0526], ["O", "2c", 0, 0.5, 0.8422], ["O", "4e", 0.3591, 0.8591, 0.7421], ["O", "8f", 0.0801, 0.19, 0.8]], "relaxed_in": "r²SCAN", "starting_structure": "a guess, made by putting other elements into another crystal's structure, and relaxing or resizing it with learned potentials"}, "values": {"magnetic_order": "ferromagnetic", "kind_of_order_is_decided_in_this_method": false, "net_moment_μB_per_formula_unit": 14.0, "magnetisation_T": 0.99, "site_moments_μB": {"Eu": 6.78}, "spin_polarisation_at_fermi_level_percent": 97, "list_of_orders": [{"order": "parallel spins", "energy_meV_per_magnetic_atom": 0}, {"order": "spins opposed in none of the Eu–Eu pairs at 3.72 Å, none at 4.22 Å and all at 5.16 Å", "energy_meV_per_magnetic_atom": 1.0}, {"order": "spins opposed in none of the Eu–Eu pairs at 3.72 Å, half at 4.22 Å and none at 5.16 Å", "energy_meV_per_magnetic_atom": 1.5}, {"order": "spins opposed in none of the Eu–Eu pairs at 3.72 Å, half at 4.22 Å and all at 5.16 Å", "energy_meV_per_magnetic_atom": 1.8}, {"order": "spins opposed in all of the Eu–Eu pairs at 3.72 Å, half at 4.22 Å and all at 5.16 Å", "energy_meV_per_magnetic_atom": 3.4}]}, "ground_state": {"method": "r²SCAN", "program": "dft", "energy_above_hull_meV_per_atom": 0}, "notes_on_the_results": {"notes": ["By their coarse meshes of k-points, the list's energies can be several meV off.", "Learned potentials relaxed some other structures of this formula and put them higher, and DFT didn't calculate them, so one may still be lower.", "Going by its formulas, the lowest mixture of competing phases holds more trivalent Eu than the crystal does. r²SCAN binds that ion too weakly, and so puts the crystal too low against that mixture.", "The magnetic order is undecided, since the lowest states are too close to rank with confidence. One of them has opposed spins and no net moment, and the values are for another.", "This is the lowest state found from 11 collinear starts. The list's distances and energies, per Eu, are from rougher runs with fewer k-points, on the structure relaxed from parallel spins. With the full k-points, and relaxed only where that promised a gain, the best other state lies 0.9 meV per Eu higher. The list leaves out further states, from +2.3 up.", "The minority spin has a gap of 4.72 eV, with the Fermi level within 0.05 eV of its upper edge. r²SCAN puts europium's filled 4f states too high, which often closes a gap, and then makes its magnetic order and spin polarisation unreliable. In that functional the crystal's electrons nearly fill whole bands, so the real one may well be a semiconductor."]}}